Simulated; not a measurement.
{"formula": "C21H16O2S", "space_group": "P1", "property": "relaxed structure and formation energy", "method": {"name": "r²SCAN+rVV10", "program": "dft", "known_error": "On molecular and organic crystals with hydrogen in our tests, none with a Hubbard U, it put 14 formation energies 0.1 eV per atom below their measured enthalpies, and made volumes 5% too small, on average. Its competing phases and elements may have used any of our builds. Put on one zero, their energies agreed within 0.13 meV per atom in nine of ten, but about one magnetic run in fifty ended in another state."}, "notes": ["The hull is built from a list of measured and predicted phases of these elements, in the same method. Most of those were relaxed by a learned potential and then loosely by DFT, which in a few left the potential's cell as it was.", "The formation energy leaves out zero-point energy, which matters with so much hydrogen.", "The cohesive energy is relative to free atoms, and not to free molecules.", "An organic compound can lie far above the hull and still keep, since its bonds change only over high barriers.", "The groups are judged by their atoms' distances, and leave out bonds to metals.", "A label such as C1 counts that element's sites, in the structure's order.", "The formation energy is relative to graphite, H₂ molecules, O₂ molecules and orthorhombic S₈.", "Our list of phases has no other structure of this formula, so none was compared.", "In a crystal of molecules, the gap in r²SCAN+rVV10 was typically 35 to 45% narrower than by G₀W₀ in our tests."], "structure": {"cell": {"a": 8.418, "b": 8.873, "c": 11.23, "alpha": 76.35, "beta": 81.1, "gamma": 74.92}, "sites": [["C", "1a", 0, 0, 0], ["C", "1a", -0.0101, 0.2324, 0.3469], ["C", "1a", 0.0132, 0.641, 0.395], ["C", "1a", 0.0279, 0.4359, 0.8679], ["C", "1a", 0.0605, 0.4812, 0.4561], ["C", "1a", 0.1119, 0.8967, 0.8049], ["C", "1a", 0.1125, 0.7181, 0.2864], ["C", "1a", 0.1494, 0.2776, 0.2918], ["C", "1a", 0.1554, 0.629, 0.6996], ["C", "1a", 0.1605, 0.4736, 0.7687], ["C", "1a", 0.2477, 0.6646, 0.976], ["C", "1a", 0.2508, 0.7854, 0.8726], ["C", "1a", 0.2741, 0.6577, 0.6009], ["C", "1a", 0.2789, 0.1458, 0.245], ["C", "1a", 0.2931, 0.3521, 0.7396], ["C", "1a", 0.3006, 0.1396, 0.1204], ["C", "1a", 0.3645, 0.9442, 0.705], ["C", "1a", 0.3714, 0.0237, 0.3278], ["C", "1a", 0.3995, 0.8158, 0.813], ["C", "1a", 0.3982, 0.5782, 0.019], ["C", "1a", 0.4046, 0.5342, 0.5737], ["C", "1a", 0.4154, 0.3814, 0.645], ["C", "1a", 0.4134, 0.0126, 0.0794], ["C", "1a", 0.484, 0.8975, 0.2857], ["C", "1a", 0.5059, 0.8913, 0.1615], ["C", "1a", 0.5483, 0.6108, 0.96], ["C", "1a", 0.5507, 0.7304, 0.855], ["C", "1a", 0.6665, 0.2096, 0.4173], ["C", "1a", 0.6972, 0.3335, 0.322], ["C", "1a", 0.7239, 0.198, 0.8918], ["C", "1a", 0.7386, 0.1896, 0.0152], ["C", "1a", 0.7661, 0.6711, 0.5403], ["C", "1a", 0.7961, 0.1014, 0.4781], ["C", "1a", 0.8171, 0.5139, 0.6023], ["C", "1a", 0.8457, 0.106, 0.8231], ["C", "1a", 0.8609, 0.3422, 0.2885], ["C", "1a", 0.8774, 0.0916, 0.0687], ["C", "1a", 0.8635, 0.7324, 0.4386], ["C", "1a", 0.9309, 0.4575, 0.1937], ["C", "1a", 0.9598, 0.1107, 0.4437], ["C", "1a", 0.9643, 0.4198, 0.5603], ["C", "1a", 0.9842, 0.0041, 0.8775], ["H", "1a", -0.0929, 0.4739, 0.8322], ["H", "1a", 0.0073, 0.2974, 0.6075], ["H", "1a", 0.0584, 0.0272, 0.4932], ["H", "1a", 0.0563, 0.7307, 0.2021], ["H", "1a", 0.1081, 0.9251, 0.0427], ["H", "1a", 0.0504, 0.3079, 0.9049], ["H", "1a", 0.1323, 0.6386, 0.0225], ["H", "1a", 0.1141, 0.8377, 0.2955], ["H", "1a", 0.2394, 0.6491, 0.2757], ["H", "1a", 0.23, 0.2343, 0.0558], ["H", "1a", 0.2634, 0.7771, 0.5451], ["H", "1a", 0.2988, 0.2315, 0.7921], ["H", "1a", 0.3575, 0.0284, 0.4246], ["H", "1a", 0.3975, 0.4842, 0.1008], ["H", "1a", 0.4309, 0.0094, -0.0178], ["H", "1a", 0.497, 0.5564, 0.4973], ["H", "1a", 0.5164, 0.2838, 0.6251], ["H", "1a", 0.5563, 0.804, 0.3503], ["H", "1a", 0.5418, 0.196, 0.4468], ["H", "1a", 0.596, 0.7939, 0.1291], ["H", "1a", 0.5975, 0.4204, 0.2757], ["H", "1a", 0.6159, 0.2754, 0.8496], ["H", "1a", 0.6634, 0.5443, 0.9972], ["H", "1a", 0.6658, 0.7575, 0.8083], ["H", "1a", 0.6412, 0.258, 0.0696], ["H", "1a", 0.6511, 0.7466, 0.5716], ["H", "1a", 0.7421, 0.465, 0.6822], ["H", "1a", 0.7675, 0.0079, 0.5536], ["H", "1a", 0.8328, 0.1121, 0.7273], ["H", "1a", 0.8236, 0.8549, 0.3906], ["H", "1a", 0.8905, 0.085, 0.1645], ["H", "1a", 1.0179, 0.4979, 0.9428], ["O", "1a", 0.0997, 0.4108, 0.1916], ["O", "1a", 0.1966, 0.9937, 0.703], ["O", "1a", 0.4581, 0.003, 0.626], ["O", "1a", 0.8653, 0.5756, 0.1242], ["S", "1a", -0.0038, 0.7889, 0.7397], ["S", "1a", 0.2393, 0.349, 0.4025]], "relaxed_in": "r²SCAN+rVV10", "before_relaxation": {"source": "a measured one from the Crystallography Open Database", "space_group": "P1", "cell": {"a": 8.529, "b": 9.126, "c": 11.685, "alpha": 76.61, "beta": 80.36, "gamma": 74.58}, "sites": [["C", "1a", 0, 0, 0], ["C", "1a", 0, 0.237, 0.3565], ["C", "1a", 0.035, 0.644, 0.396], ["C", "1a", 0.061, 0.444, 0.871], ["C", "1a", 0.072, 0.492, 0.4544], ["C", "1a", 0.123, 0.898, 0.8115], ["C", "1a", 0.13, 0.716, 0.287], ["C", "1a", 0.16, 0.287, 0.3003], ["C", "1a", 0.172, 0.636, 0.71], ["C", "1a", 0.179, 0.485, 0.776], ["C", "1a", 0.26, 0.675, 0.977], ["C", "1a", 0.264, 0.792, 0.8784], ["C", "1a", 0.285, 0.677, 0.604], ["C", "1a", 0.29, 0.155, 0.253], ["C", "1a", 0.299, 0.375, 0.743], ["C", "1a", 0.309, 0.144, 0.135], ["C", "1a", 0.372, 0.948, 0.7173], ["C", "1a", 0.383, 0.041, 0.334], ["C", "1a", 0.406, 0.827, 0.8185], ["C", "1a", 0.407, 0.597, 0.02], ["C", "1a", 0.414, 0.563, 0.572], ["C", "1a", 0.415, 0.413, 0.65], ["C", "1a", 0.421, 0.022, 0.095], ["C", "1a", 0.499, 0.919, 0.289], ["C", "1a", 0.512, 0.911, 0.171], ["C", "1a", 0.554, 0.64, 0.958], ["C", "1a", 0.558, 0.748, 0.861], ["C", "1a", 0.696, 0.215, 0.418], ["C", "1a", 0.714, 0.327, 0.3268], ["C", "1a", 0.741, 0.204, 0.897], ["C", "1a", 0.758, 0.196, 0.009], ["C", "1a", 0.796, 0.678, 0.546], ["C", "1a", 0.815, 0.121, 0.479], ["C", "1a", 0.841, 0.528, 0.603], ["C", "1a", 0.863, 0.107, 0.832], ["C", "1a", 0.874, 0.335, 0.2986], ["C", "1a", 0.885, 0.098, 0.063], ["C", "1a", 0.888, 0.74, 0.446], ["C", "1a", 0.943, 0.443, 0.2014], ["C", "1a", 0.971, 0.127, 0.4504], ["C", "1a", 0.982, 0.43, 0.557], ["C", "1a", 0.993, 0.003, 0.8809], ["H", "1a", 0.006, 0.374, 0.849], ["H", "1a", 0.016, 0.324, 0.599], ["H", "1a", 0.056, 0.054, 0.489], ["H", "1a", 0.066, 0.754, 0.229], ["H", "1a", 0.086, 0.924, 0.039], ["H", "1a", 0.116, 0.394, 0.939], ["H", "1a", 0.156, 0.644, 0.013], ["H", "1a", 0.166, 0.804, 0.303], ["H", "1a", 0.226, 0.644, 0.269], ["H", "1a", 0.246, 0.224, 0.081], ["H", "1a", 0.266, 0.784, 0.56], ["H", "1a", 0.306, 0.274, 0.779], ["H", "1a", 0.366, 0.044, 0.415], ["H", "1a", 0.406, 0.514, 0.089], ["H", "1a", 0.436, 0.014, 0.014], ["H", "1a", 0.496, 0.584, 0.507], ["H", "1a", 0.506, 0.334, 0.629], ["H", "1a", 0.566, 0.844, 0.341], ["H", "1a", 0.586, 0.204, 0.439], ["H", "1a", 0.586, 0.824, 0.143], ["H", "1a", 0.626, 0.394, 0.289], ["H", "1a", 0.646, 0.274, 0.859], ["H", "1a", 0.656, 0.584, 0.989], ["H", "1a", 0.656, 0.774, 0.822], ["H", "1a", 0.676, 0.264, 0.049], ["H", "1a", 0.696, 0.744, 0.579], ["H", "1a", 0.776, 0.494, 0.669], ["H", "1a", 0.786, 0.044, 0.549], ["H", "1a", 0.856, 0.114, 0.749], ["H", "1a", 0.856, 0.844, 0.409], ["H", "1a", 0.896, 0.094, 0.139], ["H", "1a", 0.986, 0.534, 0.889], ["O", "1a", 0.1104, 0.4078, 0.2005], ["O", "1a", 0.2086, 0.9914, 0.7126], ["O", "1a", 0.4614, 0.009, 0.6407], ["O", "1a", 0.876, 0.554, 0.1325], ["S", "1a", 0.0124, 0.7899, 0.7521], ["S", "1a", 0.249, 0.3603, 0.3992]]}}, "values": {"formation_energy_eV_per_atom": -0.077, "energy_above_hull_meV_per_atom": 179, "cohesive_energy_eV_per_atom": 5.28, "band_gap_eV": 3.18, "gap_is_direct": true, "least_direct_gap_eV": 3.18, "density_g_per_cm3": 1.41, "volume_Å3_per_atom": 9.79, "magnetic_order": "none", "covalent_groups_of_non_metals_per_formula_unit": {"C21H16O2S": 1}, "dimensions_of_bonding": 0, "is_polar": true, "nearest_neighbours_Å": {"C–H": 1.08, "C–O": 1.21, "C–C": 1.38, "C–S": 1.77}, "neighbours": {"C1, C11, C13, C15, C16, C18, C20, C21, C22, C23, C24, C25, C26, C27, C28, C29, C30, C31, C32, C33, C34, C35, C37, C38, C40 and C41": "1 H at 1.08 to 1.09 Å and 2 C at 1.38 to 1.40 Å (C–C–C 117 to 122°)", "C2, C3, C10, C12, C14, C19, C36 and C42": "3 C at 1.38 to 1.51 Å", "C4 and C7": "3 H at 1.09 Å and 1 C at 1.49 to 1.50 Å", "C5 and C9": "2 C at 1.40 to 1.41 Å (121° apart) and 1 S at 1.77 Å", "C6 and C8": "1 O at 1.45 to 1.47 Å, 2 C at 1.50 to 1.51 Å and 1 S at 1.85 Å", "C17 and C39": "2 O (1 at 1.21 and 1 at 1.37 Å) and 1 C at 1.46 Å", "H1, H2, H3, H4, H5, H6, H7, H8, H9, H10, H11, H12, H13, H14, H15, H16, H17, H18, H19, H20, H21, H22, H23, H24, H25, H26, H27, H28, H29, H30, H31 and H32": "1 C at 1.08 to 1.09 Å", "O1 and O2": "2 C at 1.37 to 1.47 Å (111° apart)", "O3 and O4": "1 C at 1.21 Å", "S1 and S2": "2 C at 1.77 to 1.85 Å (100 to 102° apart)"}, "lowest_mixture_of_other_formulas": [{"formula": "C", "share_of_atoms": 0.45}, {"formula": "CH4", "space_group": "I-43m", "share_of_atoms": 0.375, "formation_energy_eV_per_atom": -0.258, "structure_is_from": "the Materials Project"}, {"formula": "H2O", "space_group": "R-3", "share_of_atoms": 0.15, "formation_energy_eV_per_atom": -1.067, "structure_is_from": "the Materials Project"}, {"formula": "S", "share_of_atoms": 0.025}], "energy_above_that_mixture_meV_per_atom": 179}, "measured": ["The calculation began from the structure of COD 4117161 (Journal of the American Chemical Society, 1996, doi:10.1021/ja960823h)."], "notes_on_the_results": {"notes": ["DFT reaches this structure both by itself and after a learned potential has taken the relaxation's first steps. No distortion of lower symmetry was looked for, except any that an order of spins or orbitals brings, so the crystal may be unstable against one.", "Its volume ends 8% smaller than in the measured structure from which it began. The calculation leaves out thermal and zero-point expansion.", "The strongest bonds, judged by their lengths, form separate C₂₁H₁₆O₂S groups, and the shortest contact between those is H–H at 2.25 Å. Between atoms other than H it is C–O at 3.21 Å.", "No moments survive from a start with parallel spins.", "The band gap is direct, at the zone-boundary point k = (0, 0.5, 0.5). Here k is in the reciprocal axes of the conventional cell."]}, "run_times": {"relaxation_and_ground_state": ["The learned potential PET-MAD, first guess at the structure, which DFT may not use (80 atoms): 1.7 min on 4 vCPUs (AMD EPYC).", "r²SCAN+rVV10 single point, 2 runs (80 atoms, 12 k-points, spin-polarised): 44 to 53 s each on 16 vCPUs (Intel Xeon).", "r²SCAN+rVV10 relaxation, 4 runs (80 atoms): from 33 s (18 k-points, 2 steps) to 79 s (60 k-points, 2 steps) on 16 vCPUs (Intel Xeon), summing to 3.9 min.", "r²SCAN+rVV10 single point with band energies, 3 runs (80 atoms, 18 k-points): from 43 s (bands at 30 k-points) to 2.6 min (bands at 95 k-points) on 16 vCPUs (Intel Xeon), summing to 4.2 min.", "Together these used 2.7 vCPU-hours."]}}